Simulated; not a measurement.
{"formula": "CuCd2(PO4)2", "space_group": "P-1", "property": "lattice thermal conductivity", "of": {"temperature_K": 600}, "method": {"name": "the phonons' Boltzmann equation with three-phonon, four-phonon and isotope scattering but none by spins, and wave-like tunnelling between branches, on forces from r²SCAN", "program": "The DFT code, phono3py 4.13 and FourPhonon 1.3, with our own scripts for the force constants", "known_error": "In our test of r²SCAN near 300 K on 7 crystals with such strongly damped phonons, it was typically a factor of 1.4 from the measured value, and mostly too low. None of those was a metal or a magnet, or held hydrogen."}, "notes": ["The conductivity is a mean over directions, for the perfect lattice as it is at 0 K, whether or not that survives to this temperature.", "The force constants were fitted to the forces in 70 randomly displaced supercells, with Born charges found by perturbation theory with PBEsol+U, on the crystal as relaxed in that, with a U of 7 eV on Cu.", "The forces are those of the antiferromagnetic state that was calculated, at 0 K. Heat that the spins carry is left out, and so is their scattering of phonons. That scattering would lower the lattice's part, above all where the spins are disordered. In our test at 300 K, MnF₂, MnO and MnTe, and NiO and Fe₂O₃ with a U, came out at 0.7 to 1.4 times their measured conductivities, but Cr₂O₃ at 3.4 times.", "The strongest bonds set the cubic forces' share, which says little of a loosely held atom.", "The carriers' medians are weighted by the heat that each mode carries, and that of the free path needn't be the product of the other two. These medians follow whichever modes still carry the heat, so more scattering can raise them.", "Branches are counted from the lowest at each wavevector.", "The phonons' mesh has 693 wavevectors, and a listed mode's share of the heat is that of all its equivalent wavevectors together. The modes nearest Γ also stand for the longer waves that the mesh misses, so their shares, and those of the lowest frequencies, depend on the mesh. The four-phonon rates are sampled at random, so the lifetime and share of a mode that is scattered mostly that way can be far off.", "Tunnelling between branches is in the conductivity, and is left out of the shares of the heat and of the medians.", "An element's sites are numbered in the order in which the structure lists them.", "The heat capacity and the diffusivity too are the vibrations' alone.", "Wavevectors q are in the reciprocal axes of the conventional cell.", "The remaining notes are on the crystal's structure and ground state.", "r²SCAN can choose the wrong magnetic order, or give one to a crystal that really has none."], "caution": "Some of these results are doubtful; see the notes after them.", "values": {"conductivity_W_per_m_K": 2.0, "conductivity_by_axis_W_per_m_K": {"a": 2.1, "b": 2.0, "c": 1.9}, "principal_conductivities_W_per_m_K": [1.7, 2.0, 2.2], "isotopically_pure_conductivity_W_per_m_K": 2.0, "conductivity_in_100_nm_grains_W_per_m_K": 1.7, "conductivity_by_axis_within_one_100_nm_grain_W_per_m_K": {"a": 1.8, "b": 1.6, "c": 1.6}, "frequency_below_which_heat_is_carried_in_100_nm_grains_cm-1": {"50%": 58, "90%": 225}, "percent_of_heat_by_the_lowest_three_branches_in_100_nm_grains": 69, "lattice_thermal_diffusivity_mm2_per_s": 0.69, "isochoric_heat_capacity_MJ_per_m3_K": 2.88, "heat_carriers": {"median_free_path_nm": 13, "median_speed_km_per_s": 2.4, "median_lifetime_ps": 4.4, "percent_of_heat_capacity_that_carries_half_the_heat": 0.64}, "frequency_below_which_heat_is_carried_cm-1": {"50%": 48, "90%": 189}, "percent_of_heat_by_frequency_cm-1": {"0 to 50": 52, "50 to 100": 28, "100 to 150": 8, "150 to 200": 3, "200 to 250": 2, "250 to 300": 1, "300 to 350": 1, "350 to 400": 1, "over 400": 4}, "percent_of_heat_by_branch": {"1": 25, "2": 31, "3": 19, "4": 3, "5": 3, "6": 2, "7 to 39": 17}, "modes_that_carry_the_most_heat": [{"branch": 2, "at": "q = (0, 0, 1/7)", "equivalent_wavevectors": 2, "frequency_cm-1": 19, "speed_km_per_s": 2.9, "lifetime_ps": 35, "percent_of_heat": 2.5}, {"branch": 1, "at": "q = (0, 1/9, 1/7)", "equivalent_wavevectors": 2, "frequency_cm-1": 20, "speed_km_per_s": 2.8, "lifetime_ps": 37, "percent_of_heat": 2.4}, {"branch": 1, "at": "q = (0, 1/9, 0)", "equivalent_wavevectors": 2, "frequency_cm-1": 17, "speed_km_per_s": 2.5, "lifetime_ps": 47, "percent_of_heat": 2.4}, {"branch": 3, "at": "q = (0, 0, 1/7)", "equivalent_wavevectors": 2, "frequency_cm-1": 40, "speed_km_per_s": 5.3, "lifetime_ps": 7.9, "percent_of_heat": 2.0}, {"branch": 2, "at": "q = (0, 1/9, 0)", "equivalent_wavevectors": 2, "frequency_cm-1": 22, "speed_km_per_s": 2.9, "lifetime_ps": 29, "percent_of_heat": 1.9}, {"branch": 3, "at": "q = (0, 1/9, 0)", "equivalent_wavevectors": 2, "frequency_cm-1": 37, "speed_km_per_s": 5.2, "lifetime_ps": 8.9, "percent_of_heat": 1.9}, {"branch": 1, "at": "q = (0, 0, 1/7)", "equivalent_wavevectors": 2, "frequency_cm-1": 13, "speed_km_per_s": 2.2, "lifetime_ps": 42, "percent_of_heat": 1.9}, {"branch": 3, "at": "q = (0, 1/9, 1/7)", "equivalent_wavevectors": 2, "frequency_cm-1": 45, "speed_km_per_s": 4.9, "lifetime_ps": 9.0, "percent_of_heat": 1.8}], "heat_capacity_weighted_anharmonic_linewidth_percent_of_frequency": 5.2, "cubic_forces_at_classical_thermal_displacements_percent_of_harmonic": 20, "four_phonon_percent_of_heat_carrying_phonons_scattering": 26, "tunnelling_percent_of_conductivity": 21}, "structure": {"cell": {"a": 4.784, "b": 5.618, "c": 6.752, "alpha": 74.44, "beta": 86.59, "gamma": 70.13}, "sites": [["Cu", "1a", 0, 0, 0], ["Cd", "2i", 0.2964, 0.2813, 0.3096], ["P", "2i", 0.3726, 0.3171, 0.787], ["O", "2i", 0.204, 0.6028, 0.6767], ["O", "2i", 0.2301, 0.2236, 0.9929], ["O", "2i", 0.3091, 0.6941, 0.1621], ["O", "2i", 0.3801, 0.1333, 0.6519]], "relaxed_in": "r²SCAN", "starting_structure": "a measured one from the Crystallography Open Database"}, "ground_state": {"method": "r²SCAN", "program": "dft", "energy_above_hull_meV_per_atom": 0, "magnetic_order": "antiferromagnetic"}, "notes_on_the_results": {"notes": ["The direction of the lowest principal value lies 32° from the normal to a and b.", "The conductivity would be 32% higher without four-phonon scattering, and unchanged in the relaxation-time approximation.", "Our own correction for the longest sound waves, which phono3py's mesh samples poorly, gives 12% of the conductivity.", "The grains' walls are taken to scatter every phonon. The conductivity in grains includes 0.42 W/(m K) of tunnelling, which was calculated again with the walls' scattering added to the modes' widths. The values by axis within one grain include tunnelling.", "Tunnelling isn't calculated again for the mean values without four-phonon scattering and with one isotope of each element, but is held at 0.42 W/(m K).", "By the fitted force constants, the lowest optical mode at Γ is 78 cm⁻¹, with 71% of its kinetic energy on Cd and 24% on O (11% on O1 and 10% on O4); and the lowest mode of the waves that double the cell, at q = (0, 0, 1/2), is 34 cm⁻¹, with 53% of its kinetic energy on Cd, 22% on O, 15% on Cu and 11% on P. Under 40 cm⁻¹ the fit can be off by tens of cm⁻¹, and can hide a weak instability. A mode can be low because its atoms are heavy, so these shares needn't show which atom is held most loosely.", "At 600 K its phonons are strongly damped. Heat then also shifts their frequencies, which is left out, and can change the value by a third or more.", "A separate calculation of its harmonic spectrum, by frozen waves, found no imaginary mode at its own wavevectors.", "The remaining notes are on the crystal's structure and ground state.", "Without a U, the gap in r²SCAN of a compound with moments on an open d shell can be several times too narrow."]}, "run_times": {"this_property": ["Drawing of randomly displaced supercells: 3 s on 4 vCPUs (AMD EPYC).", "r²SCAN single point, 74 runs (spin-polarised): from 22 s (104 atoms, 4 k-points) to 2.0 min (130 atoms, 9 k-points) on 16 vCPUs, summing to 66 min.", "PBEsol+U single point, 3 runs (26 atoms, spin-polarised): from 7 s (30 k-points) to 26 s (140 k-points) on 16 vCPUs (AMD EPYC), summing to 41 s.", "PBEsol+U search for the lowest filling of the orbitals (26 atoms, 12 k-points, spin-polarised, light settings): 12 s on 4 vCPUs (AMD EPYC).", "PBEsol+U relaxation (26 atoms, 30 k-points, spin-polarised, 7 steps): 16 s on 16 vCPUs (AMD EPYC).", "PBEsol+U single point with band energies, 3 runs (26 atoms, 140 k-points, spin-polarised): from 29 s (bands at 30 k-points) to 41 s (bands at 77 k-points) on 16 vCPUs (AMD EPYC), summing to 1.8 min.", "PBEsol+U DFPT permittivity and Born charges with their ground state (26 atoms, 56 k-points, further k-points of its own for the field's response, spin-polarised): 67 s on 16 vCPUs (AMD EPYC).", "phono3py and FourPhonon, phonon Boltzmann transport with three-phonon scattering and randomly sampled four-phonon processes, after a fit of force constants to given forces (13 atoms, 693 three-phonon q-points): 13 min on 16 vCPUs (AMD EPYC).", "Together these used 22 vCPU-hours."]}}